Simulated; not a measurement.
{"formula": "Sr4Zr3TiO12", "space_group": "P-1", "property": "point defect", "of": {"defect": "Nb on Ti's site"}, "method": {"name": "HSE06 supercell at one k-point, with the atoms held where r²SCAN left them after a search in PBEsol, and corrected for its size", "program": "VASP 6.6.1, with our DFT code for the band gap and the permittivities, and pydefect 0.10.1 for the correction", "known_error": "Twenty donors' levels were 0.13 eV from measured ones on average, but the eight deeper than 0.1 eV were 0.3 off and the worst 1.2."}, "notes": ["Only the nearest neighbours are listed, so longer bonds may be left out.", "In such a compound of Ti, HSE06's gap may be too wide as well as too narrow, and the levels' depths err with it.", "The remaining notes are on the crystal's structure and ground state.", "In a wide-gap oxide of Ti, V, Nb, Ta, Mo or W, the gap in r²SCAN is typically 0 to 15% below the measured edge of absorption, by our tests."], "caution": "Some of these results are doubtful; see the notes after them.", "structure": {"cell": {"a": 5.736, "b": 5.742, "c": 8.138, "alpha": 89.94, "beta": 89.97, "gamma": 89.94}, "sites": [["Sr", "2i", 0.0022, 0.4805, 0.7416], ["Sr", "2i", 0.4975, 0.9778, 0.7421], ["Zr", "1a", 0, 0, 0], ["Zr", "1b", 0, 0, 0.5], ["Zr", "1e", 0.5, 0.5, 0], ["Ti", "1h", 0.5, 0.5, 0.5], ["O", "2i", 0.0636, 0.9849, 0.2511], ["O", "2i", 0.2023, 0.7017, 0.9663], ["O", "2i", 0.2417, 0.7264, 0.5309], ["O", "2i", 0.2735, 0.241, 0.5287], ["O", "2i", 0.2985, 0.2022, 0.9694], ["O", "2i", 0.4424, 0.4916, 0.2592]], "relaxed_in": "r²SCAN", "starting_structure": "a calculated one from the Materials Project"}, "values": {"host_band_gap_eV": 4.24, "stable_charges": null, "transition_levels": [{"charges": "+1/0", "above_valence_band_eV": null, "below_conduction_band_eV": null}]}, "ground_state": {"method": "r²SCAN", "program": "our DFT code", "energy_above_hull_meV_per_atom": 14, "magnetic_order": "none"}, "notes_on_the_results": {"notes": ["Charges from +1 to −1 were calculated, in a supercell of 80 atoms whose images lie 11.5 Å apart. There, at one mean-value k-point, away from Γ, VASP relaxed ten defect structures with PBEsol, and then, with r²SCAN, the best at each charge that the defect held. A relaxation stops, often at its first step in the second functional, once it is predicted to gain under 4 meV more in the first or 8 meV in the second, and that gain is counted. One that runs out of steps may have up to 50 meV left. The size correction (after Kumagai and Oba) uses a static permittivity of 65 to over 200 by axis.", "VASP then ran HSE06 on two of the defect's structures and on the perfect cell, with the atoms held. Those are the states that were stable in r²SCAN or might become so, with any other spin that lay lowest in PBEsol but that neither of the two could hold, and the hybrid hasn't tested any other charge. The valence-band top is the perfect cell's highest level, moved by r²SCAN's step from its k-point to the true top, and the gap of 4.2 eV is HSE06's by our DFT code.", "The study in r²SCAN has these doubts. An electron traps itself beside it by 0.35 eV, and in the perfect crystal by 0.28 eV, so the defect hardly binds it, and the energy and levels at a charge of 0 aren't counted. The hybrid ran only on its structures, so a level beside a charge of 0 isn't settled here either.", "As the Fermi level rises through the gap, the defect's charge seems to go from +1 to 0. (+1/0) isn't settled: at a charge of 0, the study in r²SCAN, with self-interaction taken out, traps its electron, and the hybrid binds it less than that study does, and by under 0.6 eV if at all, on a structure from that study. It isn't known whether the defect can turn negative.", "Counting from the valence-band top, the study from r²SCAN's energies, in the same gap, has (+1/0) at 3.89 eV. That study's energy at a charge of 0 isn't plain r²SCAN's, whose self-interaction tends to spread a carrier. The trapped electron's energy is taken from its orbital, as calculated in the same structure without that carrier. Not all of that study's levels are settled.", "At a charge of +1, it has 6 O at 2.01 Å, where Ti had 6 O at 1.99 Å.", "With self-interaction taken out, the study in r²SCAN traps an electron 0.35 eV from the conduction-band bottom, at a charge of 0. Methods can differ by half an eV or more on such a carrier, even on one structure.", "Where Nb has a partly filled d or f shell, its levels are less sure, since its structures and spins come from semilocal functionals, and a hybrid too can misplace such a shell. At a charge of −1 the extra electrons spread widely from each of the search's usual starting structures that settled in PBEsol, whose conduction band lies too low. So three distorted starting structures were relaxed again at a k-point where that band lies 0.17 eV higher. None gave a settled structure with those electrons localised in the gap. A DX centre isn't ruled out.", "These further numbers aren't settled. A state at a charge of 0 isn't counted, since a carrier is bound less than in r²SCAN with its self-interaction taken out. If it is counted, then by HSE06's own states, at +1 and 0, (+1/0) lies 0.22 eV below the conduction-band bottom.", "No starting structure put a second electron into the first one's distortion, so a state with two may lie lower than any here, which would deepen its level or add one."]}, "run_times": {"this_property": ["Our DFT code, r²SCAN single point (20 atoms, 36 k-points): 22 s on 4 vCPUs (Intel Xeon Platinum 8488C).", "Our DFT code, HSE06 single point (20 atoms, 24 k-points): 62 s on 16 vCPUs (AMD EPYC).", "Our DFT code, r²SCAN single point with band energies (20 atoms, 64 k-points, bands at 4 k-points): 23 s on 4 vCPUs (Intel Xeon Platinum 8488C).", "Our DFT code, r²SCAN DFPT Γ-point phonons, permittivity and Born charges with their ground state (20 atoms, 36 k-points, further k-points of its own for the field's response): 3.0 min on 4 vCPUs (Intel Xeon 6975P-C).", "Our DFT code, r²SCAN DFPT Γ-point phonons with their ground state (20 atoms, 150 k-points): 2.1 min on 16 vCPUs (AMD EPYC).", "pydefect, finite-size charge corrections, 17 runs: 2 to 3 s each on 4 vCPUs (AMD EPYC), summing to 40 s.", "Its runs, timed or not, include those on the perfect crystal, and the semilocal search for the defect's structures."]}}